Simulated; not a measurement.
{"title": "Selective deposition: binding and first reactions of nPrCOOH [butanoic acid] on bare TiN(100)", "notation": "A star marks what is bound to the surface.", "series": [{"series": "Selective deposition: nPrCOOH [butanoic acid] on each surface", "what_changes": "the surface"}, {"series": "Selective deposition: each inhibitor on bare TiN(100)", "what_changes": "the inhibitor"}], "method": {"slab": "The slab was cut from the bulk crystal, with 4 atomic layers. The lowest 2 are held at the bulk's places. For this record DFT relaxed all but the 52 held atoms of the slab's 104 (Ti₅₂N₅₂), in a periodic cell of 10.77 by 10.77 Å at 90° (1.16 nm²) that is 27.5 Å high.", "dft": "Plane-wave PAW DFT, with a cutoff of 540 eV (around which the plane waves fade out), a 3×3 mesh of k-points centred on Γ, Gaussian smearing of 0.2 eV and a dipole correction. Each gas is one molecule in a box, at the same cutoff. Structures were converged on r²SCAN+rVV10's own forces, to 0.03 eV/Å unless a doubt says otherwise, by our optimiser, in which a learned potential only chooses the next point. Each energy is then a single point with a search for lower electronic states, magnetic ones included. The values in optB88-vdW, rev-vdW-DF2 and RPBE are such single points on r²SCAN+rVV10's structures, and not those methods' own minima or saddles. RPBE has no dispersion term, so can put a state that dispersion binds, as it does a large adsorbed molecule, far too high.", "search_for_poses": "Poses of the whole molecule were proposed by the learned potential PET-MAD-S 1.6.0 and another learned potential, from 240 starts and by brief heating. DFT relaxed 6 of the lowest. The bound state is the lowest that stayed whole, of those and of the reactions' own starts, and a lower one may exist.", "search_for_reactions": "The sorts of reaction were chosen by rule, from the molecule's groups and the face's sites. Each was searched with the potential PET-MAD (PET-MAD-S 1.6, learned from r²SCAN without spin), with D3(BJ) added, from many docked starts at a few sites of each kind and from the lowest poses, by climbing from half-made bonds and by driving them. DFT followed the likeliest paths of the likeliest sorts, going by their tops and by how firmly their products are held. A product is its own path's, and a lower one may lie at another site. A saddle has a negative curvature in DFT, and was followed down on both sides. No barrier was searched for between the gas, the bound state and a path's own start. A lower path, or another reaction altogether, may exist.", "warnings": "The optimiser's points go through the program's interface for dynamics, which can warn of a trajectory's energy whenever the search jumps to an unrelated structure. A real change of electronic state at a given structure shows against its single point, and is then listed as a doubt.", "states": "All of these are r²SCAN+rVV10's, unless a key names another method. An atom's number is its place in the cell, and a bonded neighbour is any atom within about 1.3 times the sum of the covalent radii, which at a saddle can be a mere contact. Energies count from the surface before the step, with any arriving gas far away. An imaginary wavenumber is from DFT's curvature along a direction that the optimiser's model gave, so its size is a lower limit. Where a molecule has no bound empty level, its LUMO is a state of its box. A d band's centre is taken from 10 eV below the Fermi level to 5 eV above. The dipole is the whole cell's, and is positive where its positive end is on top. Lists of vibrations hold the other atoms still, and so can give a smaller imaginary one. Positions are those of the molecule and the atoms that hold it, with the vacuum along +z."}, "known_errors": ["This method's transition states missed our check against measurements: r²SCAN+rVV10 put 18 of 19, mostly of small molecules on silicon and metals, lower against the gas than experiments do, and was off by 0.38 eV on average (76% of their mean size, or 3.7 decades in a rate at 250 °C), and rev-vdW-DF2 by 0.30 eV (59%). A second check judged r²SCAN+rVV10's mean errors by pass marks that we fixed beforehand. Its measurements are mostly of small molecules, and its desorptions mostly of weakly bound ones, near 200 K. The 55 free-energy barriers to desorption from metals were 22% off, mostly too high, which passes, but is no better than guessing one value for all (rev-vdW-DF2 was 30% off, mostly too low, and misses). Without Au and Ag r²SCAN+rVV10's error is 32%, which would miss. The 31 on bare oxides and graphite were 18% off, which passes (rev-vdW-DF2 was 29% off, and misses). The 20 prefactors of desorption were 1.5 decades off, mostly too high, which only just passes, but is no better than guessing one value for all. The 16 free-energy barriers to a first reaction on metals were 26% off, mostly too low, which misses (rev-vdW-DF2 was 26% off, mostly too low, and misses). The 14 free-energy barriers to a layer's decomposition on metals were 51% off, mostly too high, which misses, and is no better than guessing one value for all (rev-vdW-DF2 was 50% off, and misses). The worst was four times too high, in a perfect layer that left its fragments no free site, and 3 more layers gave no value. The 10 chances that a precursor reacts at a collision were 4.2 decades off, too high in 8, which misses, and is no better than guessing one value for all (rev-vdW-DF2 was 4.0 decades off, too high in 8, and misses). About half of those references are our estimates from the dose that saturates a face, whereas the calculation is for its best site. The 12 chances that H₂ or CH₄ reacts at a collision with a metal were 1.6 decades off, too high in 12, which passes (rev-vdW-DF2 was 1.0 decades off, too high in 10, and passes). The 43 full layers' densities were 27% off, which misses. On metals the outcome was right for 42 of 43 molecules that react on heating, and 18 of 27 that leave whole, which misses. Another 5 of its slowest cases hadn't ended. No rate was checked for a precursor of Mo, Ru or Hf, on a native oxide, or for any precursor on a layer.", "In r²SCAN+rVV10, 39 bound states moved by 0.02 eV on average (1% of the binding), and by 0.2 eV at most. The tops of 34 fastest reactions moved by 0.11 eV (11% of the barrier): four were lower by 0.1 to 0.5 eV, and three were higher, the worst by 0.8 and 1.2 eV. Once a slower reaction's top fell by 0.5 eV, which made it the fastest. Both searches share their potentials and their rules for sites, so they can miss the same path.", "Outside the rates, energies are electronic ones, extrapolated to no smearing, with no zero-point, thermal or entropy terms and no spin–orbit coupling. They hold for this slab and coverage, and the slab's size wasn't varied for this case.", "The face is one ideal slab, without steps, defects or impurities other than any that its description names, and it carries one such molecule in each cell.", "These are calculated steps on ideal slabs, and no forecast of whether or where a film grows, even where the methods agree. A rule that we built on such steps called 22 of 50 published cases of selective deposition rightly (44%), where always saying “no selectivity” gets 25."], "binding": {"value": {"quantity": "adsorption energy, which is negative where it binds. With its sign turned it's the barrier to desorption, if none lies in the way of adsorption", "eV": {"r²SCAN+rVV10": -1.34, "optB88-vdW": -1.27, "rev-vdW-DF2": -1.14, "RPBE": -0.09}, "agreement": "The slab's 3 methods with dispersion agree on the sign, and span 0.20 eV, or 15% of r²SCAN+rVV10's value. RPBE, without dispersion, has the same sign as r²SCAN+rVV10."}, "relaxed_poses_above_the_lowest_in_r²SCAN+rVV10_eV": "0.00 (it reacted), 0.66, 0.67, 0.68, 0.68, 0.84 (it reacted). These are the relaxations' own energies, before any search for a lower magnetic state.", "held_by": "1 bond between its O and the face's Ti and 1 hydrogen bond between its H and the face's N", "shortest_distances_Å": {"its O to the face's Ti": 2.18, "its H to the face's N": 1.58}, "its_most_stretched_bond": "O–H, by 9%", "states": {"the surface alone": {"bonded_neighbours_Å": {"Ti84": "N71 2.00, N97 2.12, N92 2.12, N93 2.12, N96 2.12", "N96": "Ti87 2.12, Ti83 2.12, Ti88 2.12, Ti84 2.12, Ti62 2.16"}, "bader_charges_e": {"Ti84": 1.84, "N96": -1.78}, "work_function_eV": 2.79, "d_band_centres_from_the_fermi_level_eV": {"Ti84": 0.6}, "dipole_e_Å": -0.14}, "the free molecule": {"bonded_neighbours_Å": {"O109": "C108 1.20", "H118": "O110 0.97"}, "bader_charges_e": {"O109": -1.23, "H118": 0.59}, "homo_lumo_gap_eV": {"r²SCAN+rVV10": 6.03}}, "the bound molecule": {"bonded_neighbours_Å": {"Ti84": "N71 2.09, N93 2.09, N97 2.11, N92 2.15, N96 2.17, O109 2.18", "N96": "Ti87 2.14, Ti88 2.15, Ti83 2.16, Ti84 2.17, Ti62 2.18", "O109": "C108 1.23, Ti84 2.18", "H118": "O110 1.06"}, "bader_charges_e": {"Ti84": 1.91, "N96": -1.81, "O109": -1.27, "H118": 0.6, "sum over the atoms from the gas": -0.14}, "work_function_eV": 2.36, "dipole_e_Å": 0.12}}, "vibrations": {"method": "r²SCAN+rVV10, harmonic, with imaginary wavenumbers written as negative", "moving_atoms": "C4H8NO2", "zero_point_energy_less_the_reactants_eV": -0.02, "wavenumbers_per_cm": [3105, 3083, 3069, 3050, 3041, 3010, 2990, 2085, 1647, 1504, 1485, 1473, 1469, 1442, 1389, 1365, 1349, 1303, 1270, 1215, 1106, 1094, 1081, 1047, 917, 901, 872, 782, 710, 616, 484, 480, 459, 406, 388, 300, 231, 205, 169, 126, 107, 88, 69, 45, 20]}, "positions_Å": "Ti62 13.66 17.83 10.26; N71 13.26 19.88 10.25; Ti83 11.56 17.39 12.23; Ti84 13.27 19.92 12.33; Ti87 14.09 15.71 12.23; Ti88 15.77 18.23 12.24; N92 11.17 19.46 12.36; N93 12.84 21.97 12.36; N96 13.68 17.80 12.44; N97 15.34 20.30 12.38; C105 9.59 19.06 15.59; C106 10.59 20.04 16.19; C107 11.95 19.39 16.51; C108 12.68 19.09 15.23; O109 13.07 20.00 14.50; O110 12.82 17.82 14.92; H111 8.67 19.57 15.30; H112 10.01 18.57 14.70; H113 9.33 18.27 16.29; H114 10.18 20.46 17.11; H115 10.76 20.88 15.51; H116 12.56 20.10 17.07; H117 11.82 18.48 17.09; H118 13.28 17.78 13.97"}, "reactions": [{"sort": "scission of its O–H bond at the face's N", "equation": "nPrCOOH → C₄H₇O₂* + H*, by O–H scission, with the H going to the face's N", "reacting_bonds": {"where_the_path's_search_began": "with the molecule's H brought to an N atom bonded to five Ti, and its O to a Ti atom bonded to five N", "bonds_to_form": ["H118–N102"], "bonds_to_break": ["O110–H118"], "pairs_that_the_search_drew_together": ["O109–Ti80"]}, "outcome": "Two saddles were found on the path.", "doubts": ["Some of these results are doubtful; see the notes after them."], "values": [{"quantity": "barrier, from the bound molecule to the highest saddle", "eV": {"r²SCAN+rVV10": 0.02, "optB88-vdW": 0.04, "rev-vdW-DF2": 0.02, "RPBE": -0.04}, "agreement": "The slab's 3 methods with dispersion span 0.02 eV."}, {"quantity": "energy of the highest saddle, from the reactants apart", "eV": {"r²SCAN+rVV10": -1.32, "optB88-vdW": -1.23, "rev-vdW-DF2": -1.11, "RPBE": -0.13}, "agreement": "The slab's 3 methods with dispersion agree on the sign, and span 0.21 eV, or 16% of r²SCAN+rVV10's value. RPBE, without dispersion, has the same sign as r²SCAN+rVV10."}, {"quantity": "largest rise to a saddle on the path itself, between the two states that give it in r²SCAN+rVV10", "definition": "The energy of saddle 2 less that of intermediate 2. It's the path's largest rise from a minimum to a later saddle.", "eV": {"r²SCAN+rVV10": 0.63, "optB88-vdW": 0.55, "rev-vdW-DF2": 0.52, "RPBE": 0.13}, "agreement": "The slab's 3 methods with dispersion span 0.11 eV, or 17% of r²SCAN+rVV10's value."}, {"quantity": "reaction energy with all the products on the surface, from the reactants apart", "eV": {"r²SCAN+rVV10": -1.93, "optB88-vdW": -1.78, "rev-vdW-DF2": -1.62, "RPBE": -0.64}, "agreement": "The slab's 3 methods with dispersion agree on the sign, and span 0.31 eV, or 16% of r²SCAN+rVV10's value. RPBE, without dispersion, has the same sign as r²SCAN+rVV10."}], "notes": ["Where two minima follow each other on the path, the saddle between them wasn't located. They can differ in conformation or in bonding."], "states": [{"state": "the path's start", "is": "a minimum", "energy_eV": -1.33, "lengths_Å": {"H118–N102": 1.58, "O110–H118": 1.06, "O109–Ti80": 2.17}, "bonded_neighbours_Å": {"Ti80": "N67 2.09, N93 2.09, N92 2.11, N94 2.15, N102 2.17, O109 2.17", "N102": "Ti89 2.14, Ti79 2.15, Ti81 2.16, Ti80 2.17, Ti54 2.18", "O109": "C108 1.23, Ti80 2.17", "O110": "H118 1.06, C108 1.31", "H118": "O110 1.06"}, "bader_charges_e": {"Ti80": 1.91, "N102": -1.81, "O109": -1.27, "O110": -1.24, "H118": 0.6, "sum over the atoms from the gas": -0.13}, "work_function_eV": 2.36, "dipole_e_Å": 0.13}, {"state": "saddle 1", "is": "a saddle", "energy_eV": -1.32, "lengths_Å": {"H118–N102": 1.41, "O110–H118": 1.13, "O109–Ti80": 2.15}, "angles_deg": {"O110–H118–N102": 171}, "imaginary_wavenumber_per_cm": 354, "bonded_neighbours_Å": {"Ti80": "N93 2.08, N67 2.09, N92 2.11, N94 2.15, N102 2.19, O109 2.15", "N102": "Ti89 2.15, Ti79 2.15, Ti54 2.17, Ti81 2.18, Ti80 2.19", "O109": "C108 1.24, Ti80 2.15", "O110": "H118 1.13, C108 1.30", "H118": "O110 1.13"}, "bader_charges_e": {"Ti80": 1.92, "N102": -1.8, "O109": -1.28, "O110": -1.24, "H118": 0.57, "sum over the atoms from the gas": -0.16}, "work_function_eV": 2.48, "dipole_e_Å": 0.05}, {"state": "intermediate 1", "is": "a minimum", "energy_eV": -2.0, "lengths_Å": {"H118–N102": 1.02, "O110–H118": 2.22, "O109–Ti80": 2.12}, "other_bonds_since_the_reactants": "Ti81–O110 formed"}, {"state": "intermediate 2", "is": "a minimum", "energy_eV": -2.04, "lengths_Å": {"H118–N102": 1.02, "O110–H118": 2.17, "O109–Ti80": 2.13}, "bonded_neighbours_Å": {"Ti80": "N93 2.02, N67 2.09, N92 2.12, N94 2.14, N102 2.27, O109 2.13", "N102": "H118 1.02, Ti79 2.18, Ti89 2.19, Ti54 2.22, Ti81 2.26, Ti80 2.27", "O109": "C108 1.27, Ti80 2.13", "O110": "C108 1.27, Ti81 2.14", "H118": "N102 1.02"}, "bader_charges_e": {"Ti80": 1.94, "N102": -1.69, "O109": -1.28, "O110": -1.28, "H118": 0.39, "sum over the atoms from the gas": -0.4}, "work_function_eV": 2.65, "dipole_e_Å": -0.06, "other_bonds_since_the_reactants": "Ti81–O110 formed"}, {"state": "saddle 2", "is": "a saddle", "energy_eV": -1.41, "lengths_Å": {"H118–N102": 1.07, "O110–H118": 1.62, "O109–Ti80": 2.04}, "angles_deg": {"O110–H118–N102": 176}, "imaginary_wavenumber_per_cm": 36, "bonded_neighbours_Å": {"Ti80": "N93 2.03, N92 2.12, N67 2.13, N94 2.15, N102 2.24, O109 2.04", "N102": "H118 1.07, Ti54 2.19, Ti89 2.19, Ti81 2.20, Ti79 2.22, Ti80 2.24", "O109": "C108 1.28, Ti80 2.04", "O110": "C108 1.25", "H118": "N102 1.07"}, "bader_charges_e": {"Ti80": 1.97, "N102": -1.77, "O109": -1.29, "O110": -1.27, "H118": 0.48, "sum over the atoms from the gas": -0.3}, "work_function_eV": 3.02, "dipole_e_Å": -0.31}, {"state": "intermediate 3", "is": "a minimum", "energy_eV": -1.92, "lengths_Å": {"H118–N102": 1.02, "O110–H118": 2.21, "O109–Ti80": 2.12}, "other_bonds_since_the_reactants": "Ti79–O110 formed"}, {"state": "the path's end", "is": "a minimum", "energy_eV": -1.93, "lengths_Å": {"H118–N102": 1.02, "O110–H118": 2.21, "O109–Ti80": 2.12}, "bonded_neighbours_Å": {"Ti80": "N93 2.02, N67 2.10, N92 2.11, N94 2.15, N102 2.26, O109 2.12", "N102": "H118 1.02, Ti81 2.20, Ti89 2.20, Ti54 2.22, Ti80 2.26, Ti79 2.26", "O109": "C108 1.27, Ti80 2.12", "O110": "C108 1.27, Ti79 2.13", "H118": "N102 1.02"}, "bader_charges_e": {"Ti80": 1.94, "N102": -1.67, "O109": -1.28, "O110": -1.28, "H118": 0.37, "sum over the atoms from the gas": -0.41}, "work_function_eV": 2.67, "dipole_e_Å": -0.07, "other_bonds_since_the_reactants": "Ti79–O110 formed"}], "vibrations_at_its_top": {"method": "r²SCAN+rVV10, harmonic, with imaginary wavenumbers written as negative", "moving_atoms": "C4H8NO2", "zero_point_energy_less_the_reactants_eV": -0.1, "wavenumbers_per_cm": [3091, 3082, 3068, 3050, 3031, 3015, 2995, 1659, 1500, 1494, 1485, 1473, 1443, 1390, 1385, 1364, 1320, 1276, 1251, 1234, 1116, 1092, 1054, 929, 903, 887, 872, 785, 657, 587, 490, 471, 456, 389, 312, 257, 230, 194, 145, 117, 81, 66, 35, 15, -322]}, "positions_Å": {"saddle 1": "Ti54 -2.06 -0.41 10.26; N67 0.00 0.00 10.25; Ti79 -1.65 -2.53 12.24; Ti80 0.06 -0.01 12.34; Ti81 -2.49 1.71 12.24; Ti89 -4.19 -0.84 12.23; N92 0.42 -2.09 12.38; N93 2.09 0.42 12.37; N94 -0.42 2.09 12.37; N102 -2.09 -0.43 12.44; C105 0.83 2.96 15.83; C106 0.75 1.72 16.70; C107 -0.61 1.03 16.59; C108 -0.86 0.47 15.21; O109 0.08 0.12 14.49; O110 -2.10 0.38 14.84; H111 1.82 3.42 15.87; H112 0.62 2.71 14.78; H113 0.10 3.72 16.13; H114 0.92 1.98 17.75; H115 1.53 1.01 16.41; H116 -0.68 0.19 17.28; H117 -1.43 1.70 16.84; H118 -2.11 -0.07 13.80", "the path's end": "Ti54 -2.06 -0.42 10.21; N67 0.00 0.00 10.27; Ti79 -1.62 -2.59 12.36; Ti80 0.11 -0.01 12.36; Ti81 -2.50 1.77 12.22; Ti89 -4.26 -0.84 12.22; N92 0.45 -2.10 12.30; N93 2.08 0.41 12.40; N94 -0.42 2.08 12.38; N102 -2.12 -0.38 12.43; C105 -2.43 0.50 16.72; C106 -1.03 0.05 17.12; C107 -0.68 -1.32 16.53; C108 -0.73 -1.31 15.02; O109 -0.14 -0.35 14.44; O110 -1.40 -2.22 14.45; H111 -2.69 1.46 17.18; H112 -2.51 0.64 15.64; H113 -3.19 -0.23 17.02; H114 -0.96 -0.01 18.21; H115 -0.30 0.78 16.78; H116 0.34 -1.59 16.82; H117 -1.35 -2.09 16.90; H118 -2.12 -0.39 13.45"}, "notes_on_the_results": {"doubts": ["At saddle 2 none of the step's own bonds is clearly forming or breaking: each is either well beyond a bond's length or little changed by the unstable mode, in which O110 moves most. So it's either a very loose saddle or that of another motion on the way, such as a group's turning. Values that rest on it are this path's, and a better path may lie lower."]}}], "other_sorts_that_were_searched": [{"sort": "scission of its O–H bond on the face's metal atoms", "equation": "nPrCOOH → C₄H₇O₂* + H*, by O–H scission, on the face's metal atoms", "outcome": "The potential found no path."}, {"sort": "scission of one of its C–H bonds on the face's metal atoms", "equation": "nPrCOOH → C₄H₇O₂* + H*, by C–H scission, on the face's metal atoms", "outcome": "The potential ranked it behind those above, so DFT didn't follow it."}, {"sort": "scission of one of its C–H bonds at the face's N", "equation": "nPrCOOH → C₄H₇O₂* + H*, by C–H scission, with the H going to the face's N", "outcome": "The potential ranked it behind those above, so DFT didn't follow it."}], "rates": {"about": "Rates are by transition-state theory, from each named method's energies on r²SCAN+rVV10's structures, with a value for each temperature. The spread is the range of the methods' logarithms. rev-vdW-DF2 and optB88-vdW are close kin, so their agreement shows little. Gases are ideal, with their translation, rigid rotation, symmetry number and spin. Calculated vibrations are r²SCAN+rVV10's harmonic ones, of the whole molecule and of the surface's light atoms that it engages. A small imaginary one counts as real, and any under 50 cm⁻¹ is raised to that. Every site is taken to cover 0.2 nm², to match the calculated one, to ignore its neighbours and to trap each molecule that strikes it while it's empty. Desorption follows from that by detailed balance. “At once” marks a constant over kT/h, about 10¹³ s⁻¹, where this theory fails and no spread is given. A reaction's rate is how fast an unreacted site is converted for good, if that were its only reaction. A product can fall back until its by-product leaves, or until a further step uses it up, which is assumed to take a second. Only the time that a site spends unreacted is counted, so a rate can exceed that step's. The rate includes the wait for a molecule, so it can't exceed the collisions, and methods that all reach that limit may still differ on the barrier. Tunnelling, other conformers and a weakly bound molecule's free gliding are left out, so the spread isn't the whole error. These are single steps on an ideal face, and not rates of growth.", "celsius": [150, 250, 350, 450], "gas_pressure_Pa": 10, "log10_collisions_with_a_site_per_second": [4.4, 4.4, 4.4, 4.3], "the_whole_molecule": {"vibrations": "calculated", "entropy_of_adsorption_J_per_mol_K_at_250_C_and_1_bar": -189, "desorption": {"log10_prefactor_per_second_at_250_C": 18.0, "arrhenius_activation_energy_eV_at_250_C": {"r²SCAN+rVV10": 1.31, "rev-vdW-DF2": 1.1, "optB88-vdW": 1.23}, "log10_rate_constant_per_second": {"r²SCAN+rVV10": [2.4, 5.4, 7.4, 8.9], "rev-vdW-DF2": [4.9, 7.4, 9.1, 10.3], "optB88-vdW": [3.3, 6.2, 8.1, 9.4], "spread": [2.5, 2.0, 1.7, 1.4]}}, "log10_share_of_sites_taken_if_it_did_not_react": {"r²SCAN+rVV10": [0.0, -1.1, -3.1, -4.5], "rev-vdW-DF2": [-0.6, -3.0, -4.8, -6.0], "optB88-vdW": [0.0, -1.8, -3.7, -5.1], "spread": [0.6, 1.9, 1.7, 1.5]}}, "reactions": [{"equation": "nPrCOOH → C₄H₇O₂* + H*, by O–H scission, with the H going to the face's N", "note": "By r²SCAN+rVV10 at 350 °C its product mostly falls back, so its rate rests on the assumed further step, and would be higher if that is quicker.", "vibrations": "calculated", "over_its_transition_state_from_the_bound_molecule": {"log10_rate_constant_per_second": {"r²SCAN+rVV10": ["at once", "at once", "at once", "at once"], "rev-vdW-DF2": ["at once", "at once", "at once", "at once"], "optB88-vdW": ["at once", "at once", "at once", 13.1]}}, "log10_reverse_rate_constant_per_second": {"r²SCAN+rVV10": [6.8, 8.0, 8.8, 9.4], "rev-vdW-DF2": [8.0, 8.9, 9.6, 10.1], "optB88-vdW": [7.5, 8.5, 9.3, 9.8], "spread": [1.2, 0.9, 0.8, 0.7]}}]}, "run_times": ["placing of the adsorbate's starts, by geometry alone: 4 s on 4 vCPUs (Intel Xeon).", "relaxations with a learned potential, and not DFT, 2 runs (118 atoms): 2 to 43 s each on one shared H100.", "anneals by molecular dynamics, and relaxations with a learned potential, and not DFT, 2 runs (118 atoms): 34 to 61 s each on one shared H100.", "search for poses with the learned potential PET-MAD-S 1.6.0 and D3 (118 atoms): 985 s on 16 vCPUs (Intel Xeon).", "r²SCAN+rVV10 relaxation, with the learned potential PET-MAD choosing the steps, 7 runs (104 to 118 atoms): 157 to 594 s each on 16 vCPUs (AMD EPYC, Intel Xeon).", "r²SCAN+rVV10 single point, with a search for lower electronic states, 9 runs (104 to 118 atoms): 621 to 904 s each on 16 vCPUs (AMD EPYC, Intel Xeon).", "r²SCAN+rVV10 relaxation of a molecule in the DFT code, with the learned potential PET-MAD choosing the steps (14 atoms): 45 s on 8 vCPUs (AMD EPYC).", "r²SCAN+rVV10 single point of a molecule in the DFT code, with a search for lower electronic states (14 atoms): 43 s on 8 vCPUs (AMD EPYC).", "search for the step's paths with the learned potential PET-MAD and D3(BJ), 4 runs (118 atoms): 1,384 to 3,177 s each on 32 vCPUs (AMD EPYC).", "r²SCAN+rVV10 search for saddles and their ends in the DFT code, with the learned potential PET-MAD choosing the steps (118 atoms): 30,389 s on 32 vCPUs (Intel Xeon).", "rev-vdW-DF2 single point of a molecule in the DFT code, with a search for lower electronic states (14 atoms): 62 s on 8 vCPUs (Intel Xeon).", "optB88-vdW single point of a molecule in the DFT code, with a search for lower electronic states (14 atoms): 17 s on 8 vCPUs (AMD EPYC).", "RPBE single point of a molecule in the DFT code, with a search for lower electronic states (14 atoms): 38 s on 8 vCPUs (Intel Xeon).", "rev-vdW-DF2 single point, with a search for lower electronic states, 2 runs (104 to 118 atoms): 332 to 1,297 s each on 16 vCPUs (AMD EPYC, Intel Xeon).", "optB88-vdW single point, with a search for lower electronic states, 2 runs (104 to 118 atoms): 354 to 461 s each on 16 vCPUs (AMD EPYC).", "RPBE single point, with a search for lower electronic states, 2 runs (104 to 118 atoms): 362 to 435 s each on 16 vCPUs (AMD EPYC).", "rev-vdW-DF2 single points on 5 structures in the DFT code, with a search for lower electronic states (118 atoms): 1,962 s on 16 vCPUs (AMD EPYC).", "optB88-vdW single points on 5 structures in the DFT code, with a search for lower electronic states (118 atoms): 2,454 s on 16 vCPUs (AMD EPYC).", "RPBE single points on 5 structures in the DFT code, with a search for lower electronic states (118 atoms): 1,829 s on 16 vCPUs (AMD EPYC).", "r²SCAN+rVV10 force constants by finite differences in the DFT code, 11 runs (104 to 118 atoms): 324 to 6,078 s each on 16 vCPUs (AMD EPYC, Intel Xeon).", "r²SCAN+rVV10 force constants by finite differences in the DFT code (14 atoms): 401 s on 8 vCPUs (AMD EPYC)."]}